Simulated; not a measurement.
{"formula": "Mg3HgS4", "space_group": "P-43m", "property": "point defect", "of": {"defect": "interstitial H"}, "method": {"name": "HSE06 supercell at one k-point, with the atoms held where r²SCAN left them after a search in PBEsol, and corrected for its size", "program": "VASP 6.6.1, with our DFT code for the band gap and the permittivities, and pydefect 0.10.1 for the correction", "known_error": "Hydrogen's levels were 0.09 eV from measured ones on average in eight semiconductors."}, "notes": ["Charges from +1 to −1 were calculated, in a supercell of 48 atoms whose images lie 9.9 Å apart. There, at one mean-value k-point, away from Γ, VASP relaxed ten defect structures with PBEsol, and then, with r²SCAN, the best at each charge that the defect held. A relaxation stops, often at its first step in the second functional, once it is predicted to gain under 4 meV more in the first or 8 meV in the second, and that gain is counted. One that runs out of steps may have up to 50 meV left. The size correction (after Kumagai and Oba) uses a static permittivity of 8.5.", "Only its likeliest places were calculated, so a lower one may have been missed. Only the nearest neighbours are listed, so longer bonds may be left out.", "The remaining notes are on the crystal's structure and ground state.", "The gap in r²SCAN is typically 20 to 30% too narrow, by our tests."], "caution": "Some of these results are doubtful; see the notes after them.", "values": {"host_band_gap_eV": 2.98, "stable_charges": null, "transition_levels": [{"charges": "+1/-1", "above_valence_band_eV": null, "below_conduction_band_eV": null}]}, "structure": {"cell": {"a": 5.724}, "sites": [["Mg", "3c", 0, 0.5, 0.5], ["Hg", "1a", 0, 0, 0], ["S", "4e", 0.2587, 0.2587, 0.2587]], "relaxed_in": "r²SCAN", "starting_structure": "a calculated one, made by putting other elements into a structure from the Materials Project or the Crystallography Open Database and relaxing it with the learned potential PET-OMat"}, "ground_state": {"method": "r²SCAN", "program": "our DFT code", "energy_above_hull_meV_per_atom": 34, "magnetic_order": "none"}, "notes_on_the_results": {"notes": ["VASP then ran HSE06 on four of the defect's structures and on the perfect cell, with the atoms held. Those are the states that were stable in r²SCAN or might become so, and the hybrid hasn't tested any other charge. The valence-band top is the perfect cell's highest level, moved by r²SCAN's step from its k-point to the true top, and the gap of 3.0 eV is HSE06's by our DFT code. These values leave out spin–orbit coupling, which narrows the ground state's gap by 0.02 eV.", "As the Fermi level rises through the gap, the defect's charge seems to go from +1 to −1. (+1/−1) isn't settled: at a charge of 0, the study in r²SCAN, with self-interaction taken out, traps its electron, and the hybrid binds it less than that study does, and by under 0.6 eV if at all, on a structure from that study. Whatever that state's energy, the charges +1 and −1 cross 2.50 eV above the valence-band top and 0.48 eV below the conduction-band bottom, so the donor level is at least that deep. The charge of −1 may not be stable at all, since the state at a charge of 0 may lie lower.", "Counting from the valence-band top, the study from r²SCAN's energies, in the same gap, has (+1/−1) at 2.43 eV.", "At a charge of +1, it has 1 S at 1.37 Å, and one Hg atom has moved 0.8 Å away from it. At a charge of −1, it has 3 Mg at 2.00 Å.", "These further numbers aren't settled. A state at a charge of 0 isn't counted, since a carrier is bound less than in r²SCAN with its self-interaction taken out. If it is counted, then by HSE06's own states, at +1, 0 and −1, (+1/0) lies 0.04 eV inside the conduction band.", "HSE06 often makes so wide a gap too narrow, by a few tenths of an eV or, in the widest, by over 2 eV, so levels may lie further from one edge or both than is given, and one just inside the true gap may be missed.", "Another form of this crystal is 4 meV per atom lower, so this one may be unstable to a distortion that this supercell can't hold."]}, "run_times": {"this_property": ["Our DFT code, r²SCAN single point (8 atoms, 54 k-points): 3 s on 4 vCPUs (AMD EPYC 9R45).", "Our DFT code, HSE06 single point with band energies (8 atoms, 54 k-points, bands at 2 k-points): 20 s on 16 vCPUs (AMD EPYC).", "Our DFT code, r²SCAN single point with band energies (8 atoms, 5×5×5 k-mesh, bands at 4 k-points): 5 s on 4 vCPUs (Intel Xeon 6975P-C).", "Our DFT code, r²SCAN DFPT Γ-point phonons, permittivity and Born charges with their ground state (8 atoms, 5×5×5 k-mesh, further k-points of its own for the field's response): 23 s on 16 vCPUs (AMD EPYC).", "pydefect, finite-size charge corrections, 19 runs: 2 to 3 s each on 4 vCPUs, summing to 40 s.", "Its runs, timed or not, include those on the perfect crystal, and the semilocal search for the defect's structures."]}}